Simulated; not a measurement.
{"formula": "Tl2HfI5Cl", "space_group": "I4mm", "property": "orbital make-up of the electronic states", "method": {"name": "r²SCAN+rVV10, with Löwdin's projections of the states", "program": "our DFT code", "known_error": "In our tests on 61 crystals, our DFT code and VASP agreed within 0.05 eV on a centre and 1 point on a share nine times in ten, but another choice of orbitals often changes a share by 10 to 60% of itself, and typically moves a centre by 0.1 eV, or by 0.3 for an early metal's d and 0.7 for a metal's p."}, "notes": ["Our DFT code projects the states on free atoms' orbitals, made orthogonal by Löwdin's method, and our own script averages over energy, so counts and shares are approximate.", "A shell's centre is the mean energy of the middle 80% of its filled states, over all its element's atoms, and its marks are the means around their 10% and 90% points. Its count includes its share of the bonds, so a formally empty shell has one too.", "Energies are from the valence-band top, and states are counted down to −17 eV. A shell may have gaps between its marks, so its centre is a mean and needn't be a level. Weight in a distant band can pull a mark far out, and the centre too.", "The shares of the highest filled and the lowest empty state are means over any states that are degenerate with them. Those within 0.3 eV can differ, since a flatter band nearby can outweigh that state.", "The rest of the states lies in shells that aren't named, such as most elements' outer s, or in no orbital, as between the atoms. Most metals' empty p shells aren't projected on, so their neighbours' counts and shares take in part of that weight.", "These states are calculated without spin–orbit coupling, which would split Hf 5d, I 5p and Tl 6p.", "The remaining notes are on the crystal's structure and ground state.", "The gap of a halide in r²SCAN+rVV10 is typically 25 to 35% too narrow, by our tests.", "With spin–orbit coupling a gap in r²SCAN+rVV10 is usually too narrow, so it needn't be nearer the real one than the gap without."], "caution": "The crystal's structure or ground state is in some doubt; see the notes after the results.", "structure": {"cell": {"a": 8.081, "c": 10.453}, "sites": [["Tl", "4b", 0, 0.5, 0], ["Hf", "2a", 0, 0, 0.2332], ["I", "2a", 0, 0, 0.9651], ["I", "8c", 0.2488, 0.2488, 0.2227], ["Cl", "2a", 0, 0, 0.4619]], "relaxed_in": "r²SCAN+rVV10", "starting_structure": "a calculated one from the Alexandria database"}, "values": {"filled_shells": {"Tl 6s": {"electrons_per_atom": 2.0, "centre_eV": -4.72, "lower_mark_eV": -5.2, "upper_mark_eV": -2.0}, "Tl 6p": {"electrons_per_atom": 0.8, "centre_eV": null, "lower_mark_eV": null, "upper_mark_eV": -1.1}, "Hf 5d": {"electrons_per_atom": 2.6, "centre_eV": null, "lower_mark_eV": null, "upper_mark_eV": -1.7}, "I 5p": {"electrons_per_atom": 5.2, "centre_eV": -1.87, "lower_mark_eV": -3.6, "upper_mark_eV": -0.6}, "Cl 3p": {"electrons_per_atom": 5.4, "centre_eV": -3.24, "lower_mark_eV": -4.4, "upper_mark_eV": -1.6}}, "shares_within_0.3_eV_of_the_valence_band_top_percent": {"I 5p": 96, "Tl 6p": 1, "Cl 3p": 1, "Hf 5d": 1, "the rest": 1}, "shares_within_0.3_eV_of_the_conduction_band_bottom_percent": {"Hf 5d": 75, "Tl 6p": 13, "I 5p": 9, "the rest": 4}, "shares_of_the_highest_filled_state_percent": {"I 5p": 99, "Cl 3p": 1, "the rest": 1}, "shares_of_the_lowest_empty_state_percent": {"Hf 5d": 81, "Tl 6p": 12, "I 5p": 4, "the rest": 4}}, "ground_state": {"method": "r²SCAN+rVV10", "program": "our DFT code", "energy_above_hull_meV_per_atom": 46, "magnetic_order": "none"}, "notes_on_the_results": {"notes": ["Part of Tl 6p lies far down, among the s bands, which pull its lower mark down to −12.3 eV, and can pull its centre too, which comes out at −3.87 eV, so neither is given as a value.", "Part of Hf 5d lies far down, among the s bands, which pull its lower mark down to −10.4 eV, and can pull its centre too, which comes out at −3.44 eV, so neither is given as a value.", "The remaining notes are on the crystal's structure and ground state.", "The crystal's relaxation moved far from the starting structure.", "The crystal's strongest bonds, judged by their lengths, formed layers before its relaxation, and now form a three-dimensional network."]}, "run_times": {"this_property": ["Our DFT code, r²SCAN+rVV10 single point with density of states (9 atoms, 5×5×5 k-mesh, 10×10×10 k-mesh for the density of states): 62 s on 16 vCPUs (Intel Xeon)."]}}